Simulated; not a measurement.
{"material": "amorphous Dy₀.₉Zr₀.₁O₁.₅₅ on GaN", "family": "amorphous insulators on GaN and silicon carbide", "design": {"channel": "GaN", "host": "Dy", "guest": "Zr", "share": 0.1, "nitrogen": 0}, "what": "one cell of amorphous Dy₀.₉Zr₀.₁O₁.₅₅", "formula": "Dy34Zr4O59", "method": "Quenched from the melt with the learned potential PET-MAD, which also gave the vibrations, and relaxed with its cell in r²SCAN (our DFT code). The gap with vibrations is from one snapshot, so its difference from the gap at rest is noisy. A gap is at Γ. It passes over one filled level for every 20 anions, and up to as many empty ones that are spread over fewer than ten atoms. The optical permittivity is from r²SCAN in VASP.", "check_against_measurements": {"summary": "Barriers for holes were compared with 18 photoemission values from three groups, mostly of simple oxides on GaN. A change of insulator within one group's values was 0.63 eV off, against 1.03 eV for predicting no change, but among the metal oxides alone it was hardly better than predicting no change. Barriers for electrons failed the same check (1.6 eV off, no better than no change), and oxynitrides, the interface's own dipole and the other properties are unchecked.", "properties": {"barrier for holes": {"bar": "missed, with an error in a change of 0.63 eV, where 0.5 was allowed and predicting no change gives 1.03", "least_change_taken_as_resolved": "0.65 eV"}}, "failed": {"barrier for electrons": "an error in a change of 1.63 eV, against a bar of 0.50 and 1.60 for predicting no change"}}, "known_limit": "Against 12 measured cases on GaN and SiC, ten of this method's conduction edges were within about 0.8 eV, as often high as low. MgO's was about 3 eV too low, and that of an oxide of Al and Ti 1.5 eV too high. So a change in the barrier for electrons between insulators was no better than predicting none. Where our DFT code holds a lanthanide's 4f shell in the core, it uses pslibrary's PAW files with an added f projector. That projector was set by agreement with VASP, so a repeat in VASP isn't wholly independent.", "caveats": ["The learned potential treated Dy as Y. DFT has Dy with its 4f shell in the core, so the edges leave out any 4f levels.", "By our own rule, a cell is partly crystallised if its cations' strongest Bragg peak is over half a perfect crystal's. Glassy ones have 0.15 to 0.4 of it, and some lie between.", "The hybrid's gaps of these glasses can miss those of real films by about 2 eV either way. Silica's is 9.9 eV against a measured 8.9 (Afanas'ev and Stesmans, 2000), and MgO's barriers on GaN are 2.3 eV for holes and 0.1 for electrons, against a measured 1.2 and 2.8 (Supardan and colleagues, 2019)."], "quench_ps": 14.1, "partly_crystallised": false, "density_g_cm3": 7.814, "optical_permittivity_zz": 3.821, "gap_ev": {"r2scan": 3.418, "hse06": 4.419, "dielectric_dependent_pbe0": 5.257, "dielectric_dependent_pbe0_with_vibrations": 4.853}, "cations": {"Dy": {"anions_around": 6.235, "median_bond_angstrom": 2.286}, "Zr": {"anions_around": 6.25, "median_bond_angstrom": 2.119}}, "largest_force_left_ev_angstrom": 0.063, "structure_from_learned_potential": {"lattice_angstrom": [[11.367, 0.0, 0.0], [0.0, 11.367, 0.0], [0.0, 0.0, 11.367]], "sites_fractional": [["O", 0.911, 0.7858, 0.6561], ["Dy", 0.247, 0.7586, 0.8265], ["O", 0.4357, 0.709, 0.5421], ["O", 0.801, 0.4926, 0.5074], ["Dy", 0.7553, 0.1216, 0.038], ["O", 0.1183, 0.9676, 0.4227], ["O", 0.4097, 0.1835, 0.7592], ["Dy", 0.5685, 0.6108, 0.4248], ["O", 0.6183, 0.4081, 0.3268], ["O", 0.3941, 0.9316, 0.6881], ["O", 0.5331, 0.4639, 0.5501], ["O", 0.8838, 0.0317, 0.5375], ["O", 0.8568, 0.9112, 0.314], ["O", 0.4944, 0.4591, 0.817], ["Dy", 0.4357, 0.35, 0.415], ["Dy", 0.3845, 0.6801, 0.1647], ["O", 0.9413, 0.2192, 0.9888], ["O", 0.6356, 0.0835, 0.1837], ["Dy", 0.2334, 0.2657, 0.6641], ["Zr", 0.1078, 0.5025, 0.7883], ["O", 0.1536, 0.847, 0.6526], ["O", 0.1988, 0.7229, 0.1748], ["Dy", 0.0542, 0.0155, 0.6283], ["Dy", 0.5585, 0.281, 0.8236], ["Dy", 0.2555, 0.9371, 0.1213], ["O", 0.9293, 0.0076, 0.7931], ["O", 0.8316, 0.9365, 0.0133], ["O", 0.3824, 0.3087, 0.996], ["O", 0.705, 0.7449, 0.7879], ["O", 0.4411, 0.6858, 0.7936], ["O", 0.9925, 0.4858, 0.9209], ["O", 0.8397, 0.2803, 0.6558], ["Dy", 0.2979, 0.8426, 0.5158], ["Dy", 0.8791, 0.8274, 0.8488], ["O", 0.4302, 0.8554, 0.2034], ["Zr", 0.3648, 0.467, 0.9365], ["Dy", 0.2512, 0.2527, 0.1283], ["O", 0.9437, 0.6936, 0.1885], ["O", 0.5648, 0.1875, 0.3964], ["Dy", 0.9757, 0.3257, 0.1598], ["Dy", 0.3827, 0.5432, 0.6515], ["O", 0.0878, 0.1934, 0.2526], ["O", 0.2779, 0.441, 0.5204], ["O", 0.3875, 0.9891, 0.4418], ["O", 0.2005, 0.6275, 0.6868], ["Dy", 0.6613, 0.5001, 0.15], ["Dy", 0.0232, 0.0465, 0.9801], ["O", 0.0493, 0.7517, 0.9016], ["O", 0.8484, 0.1731, 0.1997], ["O", 0.8406, 0.4504, 0.1926], ["Dy", 0.611, 0.6108, 0.8865], ["Dy", 0.49, 0.0187, 0.2827], ["Dy", 0.8729, 0.567, 0.3408], ["O", 0.2713, 0.4202, 0.7814], ["O", 0.3149, 0.8819, 0.9508], ["Dy", 0.5504, 0.8058, 0.6741], ["O", 0.3483, 0.2101, 0.5208], ["Dy", 0.786, 0.7959, 0.157], ["Dy", 0.0544, 0.815, 0.2982], ["O", 0.143, 0.4366, 0.1364], ["Dy", 0.2094, 0.5013, 0.3465], ["O", 0.6954, 0.6582, 0.2829], ["Dy", 0.3169, 0.0459, 0.8456], ["Dy", 0.8034, 0.86, 0.4963], ["O", 0.0279, 0.4571, 0.3808], ["Dy", 0.7978, 0.6082, 0.6602], ["Dy", 0.2263, 0.1357, 0.3879], ["Zr", 0.6911, 0.2425, 0.2677], ["Dy", 0.0699, 0.6173, 0.0546], ["Dy", 0.4818, 0.0873, 0.5876], ["Dy", 0.6913, 0.3386, 0.5281], ["O", 0.6496, 0.9655, 0.6096], ["O", 0.6788, 0.7172, 0.5455], ["O", 0.33, 0.0928, 0.2177], ["O", 0.7243, 0.1915, 0.8626], ["Dy", 0.9409, 0.0911, 0.3493], ["O", 0.9878, 0.5523, 0.6532], ["O", 0.4065, 0.5667, 0.313], ["Dy", 0.8762, 0.3417, 0.839], ["O", 0.1703, 0.1019, 0.7502], ["O", 0.2285, 0.5895, 0.935], ["O", 0.0561, 0.3459, 0.7262], ["O", 0.8212, 0.2526, 0.408], ["Dy", 0.9744, 0.3541, 0.538], ["O", 0.0915, 0.1957, 0.5245], ["O", 0.4828, 0.5601, 0.042], ["O", 0.0671, 0.9445, 0.1461], ["O", 0.7175, 0.6586, 0.0375], ["Zr", 0.0612, 0.7036, 0.5817], ["O", 0.2932, 0.3237, 0.3007], ["O", 0.1738, 0.706, 0.4373], ["Dy", 0.7735, 0.0998, 0.6878], ["O", 0.6647, 0.3073, 0.099], ["O", 0.613, 0.2155, 0.6515], ["O", 0.2071, 0.0968, 0.0042], ["O", 0.7391, 0.481, 0.8002], ["O", 0.9418, 0.7223, 0.442]]}, "structure_after_r2scan": {"lattice_angstrom": [[11.371, 0.119, 0.138], [0.119, 11.242, 0.12], [0.138, 0.12, 11.365]], "sites_fractional": [["O", 0.9053, 0.7881, 0.6556], ["Dy", 0.2487, 0.7572, 0.8231], ["O", 0.4333, 0.7112, 0.5403], ["O", 0.805, 0.4889, 0.5103], ["Dy", 0.7619, 0.117, 0.0389], ["O", 0.1208, 0.9715, 0.4152], ["O", 0.4013, 0.1826, 0.7573], ["Dy", 0.5678, 0.6136, 0.42], ["O", 0.6273, 0.4111, 0.326], ["O", 0.387, 0.9308, 0.6902], ["O", 0.5337, 0.4657, 0.5451], ["O", 0.8837, 0.0334, 0.5378], ["O", 0.8626, 0.9141, 0.3134], ["O", 0.5005, 0.4581, 0.811], ["Dy", 0.4354, 0.3563, 0.4122], ["Dy", 0.3797, 0.6794, 0.161], ["O", 0.9384, 0.2062, 0.9788], ["O", 0.6404, 0.0786, 0.186], ["Dy", 0.2302, 0.2677, 0.671], ["Zr", 0.1022, 0.5088, 0.7994], ["O", 0.1503, 0.8502, 0.653], ["O", 0.193, 0.6824, 0.1971], ["Dy", 0.0502, 0.0195, 0.6301], ["Dy", 0.5481, 0.2734, 0.8307], ["Dy", 0.2537, 0.9534, 0.1262], ["O", 0.9259, 0.9992, 0.7906], ["O", 0.8386, 0.933, 0.0101], ["O", 0.3943, 0.3116, 0.9901], ["O", 0.6977, 0.7497, 0.7826], ["O", 0.4352, 0.6828, 0.7952], ["O", 0.9961, 0.4612, 0.9383], ["O", 0.8396, 0.2759, 0.6561], ["Dy", 0.2934, 0.8465, 0.5138], ["Dy", 0.8712, 0.8154, 0.8519], ["O", 0.4172, 0.8559, 0.2094], ["Zr", 0.3704, 0.4746, 0.9325], ["Dy", 0.257, 0.2614, 0.1276], ["O", 0.9441, 0.6963, 0.1917], ["O", 0.5617, 0.1874, 0.3973], ["Dy", 0.9766, 0.321, 0.1363], ["Dy", 0.3813, 0.542, 0.6483], ["O", 0.0906, 0.1958, 0.2491], ["O", 0.2795, 0.4473, 0.5192], ["O", 0.385, 0.9964, 0.4439], ["O", 0.1992, 0.6278, 0.6879], ["Dy", 0.6727, 0.5051, 0.1483], ["Dy", 0.0318, 0.0411, 0.9594], ["O", 0.0369, 0.7117, 0.8819], ["O", 0.8527, 0.1728, 0.1966], ["O", 0.8562, 0.4601, 0.1842], ["Dy", 0.6151, 0.6112, 0.8863], ["Dy", 0.4894, 0.0167, 0.2838], ["Dy", 0.8753, 0.5664, 0.3415], ["O", 0.2685, 0.4232, 0.786], ["O", 0.2996, 0.8773, 0.9583], ["Dy", 0.5459, 0.8054, 0.6689], ["O", 0.3453, 0.2171, 0.5231], ["Dy", 0.7906, 0.8011, 0.1585], ["Dy", 0.0554, 0.8111, 0.2997], ["O", 0.1446, 0.4301, 0.1325], ["Dy", 0.209, 0.5119, 0.3422], ["O", 0.6982, 0.6608, 0.2785], ["Dy", 0.3137, 0.0421, 0.8468], ["Dy", 0.8032, 0.864, 0.4959], ["O", 0.0323, 0.4662, 0.3896], ["Dy", 0.7972, 0.6121, 0.6552], ["Dy", 0.2276, 0.1451, 0.3895], ["Zr", 0.6933, 0.2401, 0.2689], ["Dy", 0.0659, 0.6045, 0.0627], ["Dy", 0.4798, 0.092, 0.586], ["Dy", 0.6919, 0.337, 0.5278], ["O", 0.6457, 0.9666, 0.607], ["O", 0.6756, 0.7194, 0.5398], ["O", 0.3368, 0.1015, 0.2189], ["O", 0.7192, 0.1878, 0.8646], ["Dy", 0.9443, 0.0945, 0.3479], ["O", 0.9856, 0.5528, 0.6584], ["O", 0.4125, 0.567, 0.3101], ["Dy", 0.8741, 0.3377, 0.837], ["O", 0.157, 0.0967, 0.7686], ["O", 0.2307, 0.5941, 0.9426], ["O", 0.0542, 0.3503, 0.7312], ["O", 0.8171, 0.2485, 0.4049], ["Dy", 0.9777, 0.3627, 0.5468], ["O", 0.0951, 0.198, 0.534], ["O", 0.488, 0.5606, 0.0403], ["O", 0.0699, 0.9315, 0.1331], ["O", 0.7264, 0.6686, 0.0292], ["Zr", 0.0601, 0.7053, 0.5858], ["O", 0.2931, 0.3294, 0.3009], ["O", 0.1731, 0.7114, 0.4419], ["Dy", 0.769, 0.0958, 0.6902], ["O", 0.6772, 0.3122, 0.1008], ["O", 0.6097, 0.2151, 0.6555], ["O", 0.2111, 0.106, 0.0077], ["O", 0.7483, 0.4892, 0.8033], ["O", 0.9403, 0.7201, 0.4451]]}, "run_times": ["r²SCAN and HSE06 on the channel's crystal in our DFT code (4 atoms): 11 s on 16 vCPUs (Intel Xeon).", "melt, quench and vibrations of the glass with PET-MAD, 6 runs (97 atoms): 783 to 2,592 s each on 4 vCPUs (AMD EPYC, Intel Xeon).", "r²SCAN relaxation of the glass in our DFT code, 6 runs (97 atoms): 137 to 662 s each on 16 vCPUs (AMD EPYC, Intel Xeon).", "levels of the glass in our DFT code, once with HSE06 and twice with dielectric-dependent PBE0, 6 runs (97 atoms): 318 to 1,573 s each on 16 vCPUs (Intel Xeon).", "melt and quench of the insulator on the channel with PET-MAD, 10 runs (279 atoms): 537 to 4,235 s each on 16 vCPUs (AMD EPYC, Intel Xeon).", "r²SCAN relaxation of the stack in our DFT code, 10 runs (369 atoms): 429 to 1,408 s each on 16 vCPUs (Intel Xeon)."]}